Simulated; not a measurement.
{"formula": "Sc2MgAl", "space_group": "P4/mmm", "property": "plasma frequency and Fermi velocity", "method": {"name": "r²SCAN", "program": "The DFT code and BoltzTraP2 26.3.1", "known_error": "In our tests on 28 metals, its plasma frequencies missed the measured ones by 13% in the median and were mostly too high, most of all in the magnets Fe and FeSn, at 1.7 and 2.6 times the measured."}, "notes": ["BoltzTraP2 interpolated the bands from 550 irreducible k-points. The sums over the Fermi surface are at 300 K, without spin–orbit coupling. The plasma frequency is Drude's, unscreened. All electrons are taken to have one mean free path λ, which isn't calculated. Correlations that make electrons heavier are left out."], "values": {"plasma_frequency_eV": 3.39, "rms_fermi_velocity_1e5_m_per_s": 4.04, "resistivity_times_mean_free_path_1e-16_ohm_m2": 18.5, "lowest_plasma_frequency_eV": 3.37, "highest_plasma_frequency_eV": 3.39, "resistivity_times_mean_free_path_along_best_axis_1e-16_ohm_m2": 17.9, "resistivity_times_mean_free_path_along_worst_axis_1e-16_ohm_m2": 19.9}, "structure": {"cell": {"a": 3.463, "c": 7.031}, "sites": [["Sc", "2g", 0, 0, 0.2636], ["Mg", "1c", 0.5, 0.5, 0], ["Al", "1d", 0.5, 0.5, 0.5]], "relaxed_in": "r²SCAN", "starting_structure": "a calculated one from the Alexandria database"}, "ground_state": {"method": "r²SCAN", "program": "dft", "energy_above_hull_meV_per_atom": 27, "magnetic_order": "none"}, "notes_on_the_results": {"notes": ["The plasma frequency is 3.39 eV in the ab plane and 3.37 along c, with a root mean square of 3.39. On their own k-mesh, these sums have 0.57 states per eV and atom at the Fermi level.", "The resistivity times λ is 17.9 × 10⁻¹⁶ Ω m² in the ab plane and 19.9 along c, with a harmonic mean of 18.5.", "The remaining notes are on the crystal's structure and ground state.", "The crystal lies 27 meV per atom above another structure of this formula, one from the Materials Project in space group Fm-3m."]}, "run_times": {"this_property": ["r²SCAN single point with band energies, 5 runs (4 atoms, 512 k-points): from 11 s (bands at 105 k-points) to 16 s (bands at 550 k-points) on 4 vCPUs (Intel Xeon), summing to 61 s.", "BoltzTraP2, band interpolation and Boltzmann transport, 3 runs (4 atoms, 4 bands): from 3 s (105 irreducible k-points) to 5 s (550 irreducible k-points) on 4 vCPUs (Intel Xeon), summing to 12 s.", "Together these used 4.9 vCPU-minutes."]}}